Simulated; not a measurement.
{"formula": "ZrTi3Rh6", "space_group": "P2_1/m", "property": "orbital make-up of the electronic states", "method": {"name": "r²SCAN, with Löwdin's projections of the states", "program": "our DFT code", "known_error": "In our tests on 61 crystals, our DFT code and VASP agreed within 0.05 eV on a centre and 1 point on a share nine times in ten, but another choice of orbitals often changes a share by 10 to 60% of itself, and typically moves a centre by 0.1 eV, or by 0.3 for an early metal's d and 0.7 for a metal's p."}, "notes": ["Our DFT code projects the states on free atoms' orbitals, made orthogonal by Löwdin's method, and our own script averages over energy, so counts and shares are approximate.", "A shell's centre is the mean energy of the middle 80% of its filled states, over all its element's atoms, and its marks are the means around their 10% and 90% points. Its count includes its share of the bonds, so a formally empty shell has one too.", "Energies are from the Fermi level, and states are counted down to −12 eV, or −17 for Zr 4d and Ti 3d. A shell may have gaps between its marks, so its centre is a mean and needn't be a level. Weight in a distant band can pull a mark far out, and the centre too.", "Densities of states are of both spins, and are converged to about 5%, except beside narrow peaks and in dips. Those at the Fermi level are averaged over about 0.1 eV, so beside a steep edge they take in its tail.", "The rest of the states lies in shells that aren't named, such as most elements' outer s, or in no orbital, as between the atoms. Most metals' empty p shells aren't projected on, so their neighbours' counts and shares take in part of that weight."], "values": {"filled_shells": {"Zr 4d": {"electrons_per_atom": 2.9, "centre_eV": -2.84, "lower_mark_eV": -4.9, "upper_mark_eV": -0.7}, "Ti 3d": {"electrons_per_atom": 2.7, "centre_eV": -2.85, "lower_mark_eV": -4.8, "upper_mark_eV": -0.6}, "Rh 4d": {"electrons_per_atom": 8.3, "centre_eV": -3.08, "lower_mark_eV": -4.8, "upper_mark_eV": -1.2}}, "states_at_the_fermi_level_per_eV_per_atom": 0.55, "mean_states_per_eV_per_atom_in_ranges_from_the_fermi_level": {"−1.5 to 0 eV": 0.72, "−0.3 to 0 eV": 0.53, "0 to 0.3 eV": 0.51, "0 to 1.5 eV": 1.01}, "shares_at_the_fermi_level_percent": {"Rh 4d": 48, "Ti 3d": 29, "Zr 4d": 7, "the rest": 16}, "states_at_the_fermi_level_per_eV_per_atom_of_its_element": {"Zr 4d": 0.37, "Ti 3d": 0.53, "Rh 4d": 0.44}}, "structure": {"cell": {"a": 8.129, "b": 4.091, "c": 9.083, "beta": 96.48}, "sites": [["Zr", "2e", 0.0603, 0.25, 0.3776], ["Ti", "2e", 0.2443, 0.25, 0.0466], ["Ti", "2e", 0.4404, 0.25, 0.6049], ["Ti", "2e", 0.6603, 0.25, 0.1762], ["Rh", "2e", 0.1724, 0.25, 0.7273], ["Rh", "2e", 0.3887, 0.25, 0.3169], ["Rh", "2e", 0.5286, 0.25, 0.8946], ["Rh", "2e", 0.7332, 0.25, 0.483], ["Rh", "2e", 0.8411, 0.25, 0.7901], ["Rh", "2e", 0.9348, 0.25, 0.0851]], "relaxed_in": "r²SCAN", "starting_structure": "a calculated one from the Alexandria database"}, "ground_state": {"method": "r²SCAN", "program": "our DFT code", "energy_above_hull_meV_per_atom": 20, "magnetic_order": "none"}, "notes_on_the_results": {"notes": ["Within 1.5 eV of the Fermi level the density of states, per eV and atom and averaged over about 0.1 eV, is highest (1.46) at +1.15 eV. Within 1.5 eV of the Fermi level it is lowest (0.49) at +0.40 eV."]}, "run_times": {"this_property": ["Our DFT code, r²SCAN single point with density of states (20 atoms, 180 k-points, 1,024-point k-mesh for the density of states): 72 s on 16 vCPUs (AMD EPYC)."]}}